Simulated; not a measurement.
{"formula": "CaCr2F10", "space_group": "C2", "property": "lattice thermal conductivity", "of": {"temperature_K": 300}, "method": {"name": "harmonic phonons by finite displacements in r²SCAN+U", "program": "Our DFT code for the forces and phonopy 4.13 for the interpolation, with our own scripts for the force constants and sums", "known_error": "In our tests of r²SCAN, 11 of 136 crystals with a measured structure had an imaginary mode, and in 7 crystals whose lowest mode was at 20i to 73i cm⁻¹, VASP's lay within 9 cm⁻¹ of it."}, "notes": ["Wavevectors q are in the reciprocal axes of the conventional cell.", "The remaining notes are on the crystal's structure and ground state.", "In our tests on five chlorides and bromides, the gap in r²SCAN with a U was up to 1.5 eV too narrow. We have tested no fluoride, whose gap may be several eV too narrow.", "r²SCAN+U can choose the wrong magnetic order, or give one to a crystal that really has none."], "caution": "Some of these results are doubtful; see the notes after them.", "structure": {"cell": {"a": 8.908, "b": 6.437, "c": 7.423, "beta": 115.53}, "sites": [["Ca", "2a", 0, 0, 0], ["Cr", "4c", 0.0048, 0.4572, 0.2552], ["F", "2a", 0, 0.3811, 0], ["F", "2b", 0, 0.5247, 0.5], ["F", "4c", 0.0124, 0.73, 0.2022], ["F", "4c", 0.0238, 0.1833, 0.7296], ["F", "4c", 0.2188, 0.4362, 0.3683], ["F", "4c", 0.2235, 0.4834, 0.8688]], "relaxed_in": "r²SCAN+U (U = 1 eV on Cr)", "starting_structure": "a calculated one from the Materials Project"}, "values": {"conductivity_W_per_m_K": null}, "ground_state": {"method": "r²SCAN+U", "program": "our DFT code", "energy_above_hull_meV_per_atom": 12, "magnetic_order": "antiferromagnetic"}, "notes_on_the_results": {"notes": ["No conductivity was calculated, since the Boltzmann equation needs every phonon to be real.", "There are imaginary modes at 4 of the 6 wavevectors that were calculated. The lowest calculated mode is 43i cm⁻¹ at q = (1/2, 1/2, 0). It has 99% of its kinetic energy on F. F moves furthest. So the crystal would distort at 0 K, unless zero-point motion prevents it. Heat can make such a structure stable, which harmonic phonons can't show."]}, "run_times": {"this_property": ["Our DFT code, r²SCAN+U single point, 182 runs (spin-polarised): from 18 s (13 atoms, 144 k-points) to 63 s (26 atoms, 72 k-points) on 16 vCPUs, summing to 2.0 h.", "Our DFT code, PBEsol+U single point, 4 runs (13 atoms, spin-polarised): from 10 s (32 k-points, light settings) to 30 s (60 k-points) on 4 vCPUs (AMD EPYC), summing to 79 s.", "Our DFT code, PBEsol+U single point (13 atoms, 245 k-points, spin-polarised): 28 s on 16 vCPUs (AMD EPYC).", "Our DFT code, PBEsol+U search for the lowest filling of the orbitals, 2 runs (13 atoms, 16 k-points, spin-polarised, light settings): 11 to 49 s each on 4 vCPUs (AMD EPYC).", "Our DFT code, PBEsol+U relaxation (13 atoms, 60 k-points, spin-polarised, 5 steps): 17 s on 16 vCPUs (AMD EPYC).", "Our DFT code, PBEsol+U single point with band energies, 2 runs (13 atoms, 245 k-points, spin-polarised): 28 s (bands at 86 k-points) and 41 s (bands at 191 k-points) on 16 vCPUs (AMD EPYC).", "Our DFT code, PBEsol+U DFPT permittivity and Born charges with their ground state (13 atoms, 144 k-points, further k-points of its own for the field's response, spin-polarised): 89 s on 16 vCPUs (AMD EPYC).", "phonopy, phonon spectrum and thermal properties from given force constants (13 atoms): 5 s on 4 vCPUs (AMD EPYC).", "phonopy, phonon density of states from given force constants (13 atoms): 3 s on 4 vCPUs (AMD EPYC).", "Together these used 34 vCPU-hours."]}}